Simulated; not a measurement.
{"formula": "KCo2Se2", "space_group": "I4/mmm", "property": "a calculation that gave no result", "of": {"calculation": "the electrons' response", "settings": {"functional": "hse06"}}, "method": {"name": "the electrons' response in HSE06, for the crystal as relaxed in r²SCAN", "program": "dft"}, "notes": ["The remaining notes are on the crystal's structure and ground state.", "r²SCAN's large moments can open a gap in a chalcogenide or pnictide of Fe, Co or Ni that is really a metal, as FeSe is, though a real gap may also be over twice as wide.", "r²SCAN can choose the wrong magnetic order, or give one to a crystal that really has none.", "r²SCAN puts the magnetic metals Cr, Fe and Co too low in energy beside many of their compounds, so this crystal's energy above the hull may be too high."], "caution": "The crystal's structure or ground state is in some doubt; see the notes after the results.", "structure": {"cell": {"a": 3.817, "c": 14.336}, "sites": [["K", "2a", 0, 0, 0], ["Co", "4d", 0, 0.5, 0.25], ["Se", "4e", 0, 0, 0.3561]], "relaxed_in": "r²SCAN", "starting_structure": "a calculated one from the Materials Project"}, "ground_state": {"method": "r²SCAN", "program": "dft", "energy_above_hull_meV_per_atom": 45, "magnetic_order": "antiferromagnetic", "kind_of_order_is_decided_in_this_method": false}, "notes_on_the_results": {"notes": ["The electrons, or their response, did not reach self-consistency.", "The remaining notes are on the crystal's structure and ground state.", "In its magnetic order, a distortion strains the crystal by up to 0.4% and shifts atoms by up to 0.09 Å, which is averaged out in the structure that is given."]}, "run_times": {"this_calculation": ["HSE06 single point (20 atoms, 24 k-points, spin-polarised): 1.8 min on 16 vCPUs (Intel Xeon).", "HSE06 DFPT permittivity and Born charges with their ground state, stopped by an error, 2 runs (20 atoms, 24 k-points, spin-polarised): 17 to 52 min each on 32 vCPUs.", "Together these used 37 vCPU-hours."]}}